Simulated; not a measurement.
{"formula": "Ba2Pd4AuGa3", "space_group": "P-4m2", "property": "plasma frequency and Fermi velocity", "method": {"name": "r²SCAN", "program": "The DFT code and BoltzTraP2 26.3.1", "known_error": "In our tests on 28 metals, its plasma frequencies missed the measured ones by 13% in the median and were mostly too high, most of all in the magnets Fe and FeSn, at 1.7 and 2.6 times the measured."}, "notes": ["BoltzTraP2 interpolated the bands from 252 irreducible k-points. The sums over the Fermi surface are at 300 K, without spin–orbit coupling. The plasma frequency is Drude's, unscreened. All electrons are taken to have one mean free path λ, which isn't calculated. Correlations that make electrons heavier are left out."], "values": {"plasma_frequency_eV": 4.2, "rms_fermi_velocity_1e5_m_per_s": 5.54, "resistivity_times_mean_free_path_1e-16_ohm_m2": 16.4, "lowest_plasma_frequency_eV": 2.91, "highest_plasma_frequency_eV": 4.72, "resistivity_times_mean_free_path_along_best_axis_1e-16_ohm_m2": 13.1, "resistivity_times_mean_free_path_along_worst_axis_1e-16_ohm_m2": 33.7}, "structure": {"cell": {"a": 4.542, "c": 10.446}, "sites": [["Ba", "2g", 0, 0.5, 0.2501], ["Pd", "1a", 0, 0, 0], ["Pd", "1b", 0.5, 0.5, 0], ["Pd", "2g", 0, 0.5, 0.6432], ["Au", "1c", 0.5, 0.5, 0.5], ["Ga", "1d", 0, 0, 0.5], ["Ga", "2g", 0, 0.5, 0.8887]], "relaxed_in": "r²SCAN", "starting_structure": "a calculated one from the Alexandria database"}, "ground_state": {"method": "r²SCAN", "program": "dft", "energy_above_hull_meV_per_atom": 112, "magnetic_order": "none"}, "notes_on_the_results": {"notes": ["The plasma frequency is 4.72 eV in the ab plane and 2.91 along c, with a root mean square of 4.20. On their own k-mesh, these sums have 0.47 states per eV and atom at the Fermi level.", "The resistivity times λ is 13.1 × 10⁻¹⁶ Ω m² in the ab plane and 33.7 along c, with a harmonic mean of 16.4."]}, "run_times": {"this_property": ["r²SCAN single point with band energies (10 atoms, 196 k-points, bands at 50 k-points): 49 s on 4 vCPUs (Intel Xeon).", "r²SCAN single point with band energies, 4 runs (10 atoms, 196 k-points): from 15 s (bands at 105 k-points) to 45 s (bands at 320 k-points) on 16 vCPUs (Intel Xeon), summing to 2.0 min.", "BoltzTraP2, band interpolation and Boltzmann transport, 3 runs (10 atoms, 9 bands): from 4 s (50 irreducible k-points) to 6 s (252 irreducible k-points) on 4 vCPUs (AMD EPYC), summing to 14 s.", "Together these used 36 vCPU-minutes."]}}